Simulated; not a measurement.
{"formula": "Ba2Ti13O22", "space_group": "P2_1", "property": "vacancy", "of": {"defect": "Ba vacancy", "site": ["Ba", "2a", 0.0784, 0, 0.0786], "charge": 0}, "method": {"name": "r²SCAN+U (U = 1.4 eV on Ti) supercell, relaxed in a fixed cell", "program": "dft", "known_error": ""}, "notes": ["It is in an antiferromagnetic supercell of 148 atoms that repeats every 10.2 Å.", "In the compound the chemical potential of Ba is at most its element's, and wherever it is lower, the vacancy costs less by as much.", "Only the neutral defect was calculated, though in a crystal with a gap a charged one may cost less.", "An element's sites are numbered in the order in which the structure lists them.", "The remaining notes are on the crystal's structure and ground state.", "r²SCAN+U can choose the wrong magnetic order, or give one to a crystal that really has none.", "A U can give moments to a compound with one d electron that really has none, as it does the metal SrVO₃, and VO₂, whose ions really pair.", "With a U, an order of the d orbitals can distort a crystal far more than it really does."], "caution": "Some of these results are doubtful; see the notes after them.", "values": {"formation_energy_with_its_atom_put_in_its_element_eV": 3.97, "element_as": "bcc Ba (space group Im-3m)", "change_of_net_moment_muB": 0.0}, "structure": {"cell": {"a": 7.821, "b": 14.127, "c": 7.827, "beta": 98.16}, "sites": [["Ba", "2a", 0.0784, 0, 0.0786], ["Ba", "2a", 0.4183, 0.826, 0.4208], ["Ti", "2a", 0.0094, 0.9139, 0.4899], ["Ti", "2a", 0.062, 0.2312, 0.3106], ["Ti", "2a", 0.0839, 0.749, 0.0792], ["Ti", "2a", 0.1803, 0.2634, 0.6845], ["Ti", "2a", 0.1818, 0.0663, 0.6803], ["Ti", "2a", 0.1908, 0.5938, 0.4406], ["Ti", "2a", 0.2539, 0.4142, 0.2514], ["Ti", "2a", 0.3108, 0.7617, 0.8124], ["Ti", "2a", 0.3133, 0.2335, 0.0462], ["Ti", "2a", 0.3193, 0.5653, 0.8133], ["Ti", "2a", 0.4144, 0.0769, 0.4168], ["Ti", "2a", 0.4464, 0.5948, 0.1909], ["Ti", "2a", 0.4877, 0.9122, 0.0107], ["O", "2a", 0.0309, 0.8381, 0.2769], ["O", "2a", 0.0369, 0.1631, 0.5359], ["O", "2a", 0.0379, 0.4944, 0.2917], ["O", "2a", 0.113, 0.3126, 0.0996], ["O", "2a", 0.1236, 0.6652, 0.8641], ["O", "2a", 0.1253, 0.1682, 0.878], ["O", "2a", 0.138, 0.8188, 0.6476], ["O", "2a", 0.149, 0.5089, 0.6418], ["O", "2a", 0.2084, 0.3355, 0.4575], ["O", "2a", 0.2303, 0.9911, 0.4686], ["O", "2a", 0.2539, 0.6701, 0.2518], ["O", "2a", 0.2564, 0.1533, 0.2595], ["O", "2a", 0.2675, 0.8363, 0.0279], ["O", "2a", 0.2972, 0.4933, 0.041], ["O", "2a", 0.3552, 0.01, 0.8548], ["O", "2a", 0.3613, 0.3218, 0.845], ["O", "2a", 0.3747, 0.6585, 0.6224], ["O", "2a", 0.3765, 0.1591, 0.6265], ["O", "2a", 0.4087, 0.513, 0.4049], ["O", "2a", 0.4631, 0.993, 0.23], ["O", "2a", 0.4653, 0.332, 0.2044], ["O", "2a", 0.4677, 0.6653, 0.9626]], "relaxed_in": "r²SCAN+U (U = 1.4 eV on Ti)", "starting_structure": "a measured one from the Crystallography Open Database"}, "ground_state": {"method": "r²SCAN+U", "program": "dft", "energy_above_hull_meV_per_atom": 0, "magnetic_order": "antiferromagnetic"}, "notes_on_the_results": {"notes": ["Those differ slightly, which adds to the error of any difference between the runs, and can by itself fail a check.", "Of the sites that DFT relaxed, the cheapest is Ba1.", "Relaxing moves the nearest atoms: 12 O by up to 0.13 Å outwards.", "The crystal's gap in r²SCAN+U is 0.77 eV, and the vacancy leaves no level deep in it, and no free electrons or holes.", "If Ba's charge in the crystal is +2, as was assumed, its vacancy leaves two holes. A U can hold them on single atoms, so relaxations were started with them on chosen atoms, and with none chosen. In the lowest, they go mainly to 1 Ti at 3.5 Å and 1 Ti at 4.5 Å from the empty site. The moment within those atoms' spheres is 0.0 μB, against 0.6 to 0.7 in the crystal. Of the four starts, one ended in that state. The start on 2 Ti at 3.5 Å ended with them on 2 Ti at 3.5 Å, 0.15 eV higher. The start on 1 Ti at 3.5 Å and 1 Ti at 4.5 Å ended with them on 1 Ti at 3.5 Å and 1 Ti at 4.5 Å, 0.09 eV higher, and with a net moment of 2.0 μB in the cell against the lowest's 0.0. The start on 1 Ti at 4.4 Å and 1 Ti at 4.8 Å ended with them on 1 Ti at 4.4 Å and 1 Ti at 4.8 Å, 0.17 eV higher. No start put a lone hole on a single anion. Other placements may be lower.", "A learned potential (PET-OMat) gave DFT its first guesses, and found no other low minimum by pushing the atoms around this vacancy. Two further starting structures for DFT, on one of the sites, had a new bond between two of the vacancy's anions. Those gave no clearly lower form. Also relaxed: Ba1 from a starting structure with bonded anions, 0.06 eV higher (its largest move is O's 0.16 Å); Ba2, 0.06 eV higher (its largest move is O's 0.18 Å); Ba1 from a starting structure with bonded anions, 0.13 eV higher (its largest move is O's 0.15 Å).", "The remaining notes are on the crystal's structure and ground state.", "The crystal's relaxation began in space group Cmce with 74 atoms in the primitive cell, and didn't keep that symmetry.", "The lowest calculated mixture of competing phases rests on the fitted energy of Ti, with which that metal's compounds are usually off by 0.1 eV for each of its atoms, and seldom by over 0.3. Alloys and other metal-rich compounds of Ti are left out in r²SCAN+U, and one of them might lower the mixture.", "Against the structure on which the magnetic orders were first compared, the lowest one's relaxation shifts atoms by up to 0.16 Å."]}, "run_times": {"this_property": ["Choice of a supercell: 2 s on 16 vCPUs (AMD EPYC).", "The learned potential PET-OMat, relaxations of a supercell with a vacancy (147 atoms, 2 defect positions): 15 min on 16 vCPUs (AMD EPYC).", "r²SCAN+U relaxation in a fixed cell, 13 runs (8 k-points, spin-polarised): from 8.1 min (148 atoms, 6 steps) to 25 min (147 atoms, 17 steps) on 16 vCPUs (AMD EPYC), summing to 3.7 h.", "r²SCAN+U relaxation in a fixed cell, 2 runs (147 atoms, 8 k-points, spin-polarised): 13 min (12 steps) and 16 min (14 steps) on 32 vCPUs (AMD EPYC).", "r²SCAN+U single point, 10 runs (spin-polarised): from 69 s (74 atoms, 16 k-points) to 11 min (147 atoms, 24 k-points) on 16 vCPUs (AMD EPYC), summing to 79 min.", "r²SCAN+U relaxation in a fixed cell (147 atoms, 8 k-points, spin-polarised, 12 steps): 1.7 h on 32 vCPUs (AMD EPYC).", "Together these used 155 vCPU-hours.", "Its runs, timed or not, include those on the perfect crystal, but not any shared ones behind its element's energy."]}}